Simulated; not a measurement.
{"formula": "As2S5", "space_group": "C2/c", "property": "infrared spectrum", "method": {"name": "r²SCAN+rVV10, from the harmonic vibrations at Γ and the Born charges, with the response to a field in r²SCAN", "program": "dft", "known_error": "In our tests of r²SCAN on 200 measured infrared and Raman lines of 41 crystals, half of the frequencies were within 1.6% and nine in ten within 7%, soft ones worst, but no intensity was compared with a measurement."}, "notes": ["By symmetry, the optical modes are 10Ag + 11Bg, seen in Raman spectra alone; and 9Au + 9Bu, seen in infrared spectra alone.", "Only a few kinds of bond are examined in naming a mode's motion, so it may also stretch others.", "The lines are at their harmonic, transverse frequencies. Stability away from Γ wasn't calculated. Intensities are areas, averaged over directions and for a mole of the formula as it's written. A relative one has the largest as 100, and is null where symmetry forbids the line. Brackets give the direction of the field that is absorbed. Only the main shares of the kinetic energy are given.", "The remaining notes are on the crystal's structure and ground state.", "The gap in r²SCAN+rVV10 is typically 20 to 30% too narrow, by our tests."], "values": {"infrared_active_lines": 18, "strongest_line_cm-1": 281, "its_intensity_km_per_mol": 747, "total_intensity_km_per_mol": 1500, "highest_polar_longitudinal_frequency_cm-1": 539, "lines": [{"frequency_cm-1": 34, "symmetry": "Bg", "relative_intensity": null, "raman_active": true, "kinetic_energy": "S 70%, As 30%"}, {"frequency_cm-1": 47, "symmetry": "Bu (⊥ b)", "relative_intensity": 0, "raman_active": false, "kinetic_energy": "S 86%"}, {"frequency_cm-1": 59, "symmetry": "Bu (⊥ b)", "relative_intensity": 0, "raman_active": false, "kinetic_energy": "S 94%"}, {"frequency_cm-1": 61, "symmetry": "Au (∥ b)", "relative_intensity": 0, "raman_active": false, "kinetic_energy": "S 71%, As 29%"}, {"frequency_cm-1": 62, "symmetry": "Ag", "relative_intensity": null, "raman_active": true, "kinetic_energy": "As 78%, S 22%"}, {"frequency_cm-1": 80, "symmetry": "Bg", "relative_intensity": null, "raman_active": true, "kinetic_energy": "S 80%, As 20%"}, {"frequency_cm-1": 82, "symmetry": "Ag", "relative_intensity": null, "raman_active": true, "kinetic_energy": "S 61%, As 39%"}, {"frequency_cm-1": 89, "symmetry": "Bu (⊥ b)", "relative_intensity": 0, "raman_active": false, "kinetic_energy": "S 89%"}, {"frequency_cm-1": 90, "symmetry": "Au (∥ b)", "relative_intensity": 0, "raman_active": false, "kinetic_energy": "S 73%, As 27%"}, {"frequency_cm-1": 94, "symmetry": "Bg", "relative_intensity": null, "raman_active": true, "kinetic_energy": "As 75%, S 25%"}, {"frequency_cm-1": 105, "symmetry": "Bu (⊥ b)", "relative_intensity": 2, "raman_active": false, "kinetic_energy": "S 84%, As 16%"}, {"frequency_cm-1": 109, "symmetry": "Au (∥ b)", "relative_intensity": 0, "raman_active": false, "kinetic_energy": "S 95%"}, {"frequency_cm-1": 111, "symmetry": "Ag", "relative_intensity": null, "raman_active": true, "kinetic_energy": "S 64%, As 36%"}, {"frequency_cm-1": 130, "symmetry": "Ag", "relative_intensity": null, "raman_active": true, "kinetic_energy": "As 63%, S 37%"}, {"frequency_cm-1": 132, "symmetry": "Bu (⊥ b)", "relative_intensity": 10, "raman_active": false, "kinetic_energy": "S 55%, As 45%"}, {"frequency_cm-1": 136, "symmetry": "Bg", "relative_intensity": null, "raman_active": true, "kinetic_energy": "S 51%, As 49%"}, {"frequency_cm-1": 155, "symmetry": "Au (∥ b)", "relative_intensity": 0, "raman_active": false, "kinetic_energy": "S 60%, As 40%"}, {"frequency_cm-1": 173, "symmetry": "Bg", "relative_intensity": null, "raman_active": true, "kinetic_energy": "As 58%, S 42%"}, {"frequency_cm-1": 174, "symmetry": "Bu (⊥ b)", "relative_intensity": 15, "raman_active": false, "kinetic_energy": "S 62%, As 38%"}, {"frequency_cm-1": 176, "symmetry": "Au (∥ b)", "relative_intensity": 0, "raman_active": false, "kinetic_energy": "As 76%, S 24%"}, {"frequency_cm-1": 185, "symmetry": "Ag", "relative_intensity": null, "raman_active": true, "kinetic_energy": "S 97%"}, {"frequency_cm-1": 202, "symmetry": "Bg", "relative_intensity": null, "raman_active": true, "kinetic_energy": "S 99%"}, {"frequency_cm-1": 233, "symmetry": "Bg", "relative_intensity": null, "raman_active": true, "kinetic_energy": "S 95%"}, {"frequency_cm-1": 281, "symmetry": "Bu (⊥ b)", "relative_intensity": 100, "raman_active": false, "kinetic_energy": "S 76%, As 24%"}, {"frequency_cm-1": 288, "symmetry": "Bg", "relative_intensity": null, "raman_active": true, "kinetic_energy": "S 81%, As 19%"}, {"frequency_cm-1": 289, "symmetry": "Ag", "relative_intensity": null, "raman_active": true, "kinetic_energy": "S 76%, As 24%"}, {"frequency_cm-1": 306, "symmetry": "Bu (⊥ b)", "relative_intensity": 35, "raman_active": false, "kinetic_energy": "S 74%, As 26%"}, {"frequency_cm-1": 329, "symmetry": "Au (∥ b)", "relative_intensity": 0, "raman_active": false, "kinetic_energy": "S 82%, As 18%"}, {"frequency_cm-1": 333, "symmetry": "Bg", "relative_intensity": null, "raman_active": true, "kinetic_energy": "S 83%, As 17%"}, {"frequency_cm-1": 341, "symmetry": "Bg", "relative_intensity": null, "raman_active": true, "kinetic_energy": "S 99%", "motion": "stretches S–S"}, {"frequency_cm-1": 342, "symmetry": "Au (∥ b)", "relative_intensity": 0, "raman_active": false, "kinetic_energy": "S 73%, As 27%"}, {"frequency_cm-1": 355, "symmetry": "Ag", "relative_intensity": null, "raman_active": true, "kinetic_energy": "S 71%, As 29%"}, {"frequency_cm-1": 378, "symmetry": "Bu (⊥ b)", "relative_intensity": 16, "raman_active": false, "kinetic_energy": "S 77%, As 23%"}, {"frequency_cm-1": 378, "symmetry": "Ag", "relative_intensity": null, "raman_active": true, "kinetic_energy": "S 88%", "motion": "stretches S–S"}, {"frequency_cm-1": 378, "symmetry": "Bg", "relative_intensity": null, "raman_active": true, "kinetic_energy": "S 75%, As 25%"}, {"frequency_cm-1": 380, "symmetry": "Ag", "relative_intensity": null, "raman_active": true, "kinetic_energy": "S 83%, As 17%"}, {"frequency_cm-1": 385, "symmetry": "Au (∥ b)", "relative_intensity": 16, "raman_active": false, "kinetic_energy": "S 70%, As 30%"}, {"frequency_cm-1": 536, "symmetry": "Au (∥ b)", "relative_intensity": 6, "raman_active": false, "kinetic_energy": "S 100%", "motion": "stretches S–S"}, {"frequency_cm-1": 542, "symmetry": "Ag", "relative_intensity": null, "raman_active": true, "kinetic_energy": "S 100%", "motion": "stretches S–S"}]}, "structure": {"cell": {"a": 14.224, "b": 8.616, "c": 6.201, "beta": 112.05}, "sites": [["As", "8f", 0.1263, 0.0888, 0.2716], ["S", "4e", 0, 0.9137, 0.25], ["S", "8f", 0.0399, 0.4197, 0.4195], ["S", "8f", 0.223, 0.077, 0.665]], "relaxed_in": "r²SCAN+rVV10", "starting_structure": "a calculated one from the Open Quantum Materials Database"}, "ground_state": {"method": "r²SCAN+rVV10", "program": "dft", "energy_above_hull_meV_per_atom": 67, "magnetic_order": "none"}, "notes_on_the_results": {"notes": ["The Born charges, as means over directions and each element's atoms, are 2.31 for As and −0.92 for S. A line's dipole needn't follow from the mean Born charges, since their principal values run from 1.10 to 3.74 for As and from −3.02 to 0.42 for S."]}, "run_times": {"this_property": ["r²SCAN+rVV10 finite-difference Γ-point phonons with their ground state (14 atoms, 50 k-points): 91 s on 16 vCPUs (AMD EPYC).", "r²SCAN DFPT permittivity and Born charges with their ground state (14 atoms, 50 k-points, further k-points of its own for the field's response): 57 s on 16 vCPUs (AMD EPYC).", "Together these used 39 vCPU-minutes."]}}